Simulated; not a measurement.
{"formula": "Ni3Cu", "space_group": "I4/mmm", "property": "plasma frequency and Fermi velocity", "method": {"name": "r²SCAN", "program": "The DFT code and BoltzTraP2 26.3.1", "known_error": "In our tests on 28 metals, its plasma frequencies missed the measured ones by 13% in the median and were mostly too high, most of all in the magnets Fe and FeSn, at 1.7 and 2.6 times the measured."}, "notes": ["BoltzTraP2 interpolated the bands from 12054 irreducible k-points. The sums over the Fermi surface are at 300 K, without spin–orbit coupling. The plasma frequency is Drude's, unscreened. All electrons are taken to have one mean free path λ, which isn't calculated. Correlations that make electrons heavier are left out.", "These are the figures of the magnetic order that is given, and can change much with that order.", "The remaining notes are on the crystal's structure and ground state.", "r²SCAN can give a metal moments that are too large, or that the real one lacks, and can choose the wrong order."], "caution": "The crystal's structure or ground state is in some doubt; see the notes after the results.", "values": {"plasma_frequency_eV": 5.49, "rms_fermi_velocity_1e5_m_per_s": 3.77, "resistivity_times_mean_free_path_1e-16_ohm_m2": 8.4, "lowest_plasma_frequency_eV": 5.3, "highest_plasma_frequency_eV": 5.58, "resistivity_times_mean_free_path_along_best_axis_1e-16_ohm_m2": 8.14, "resistivity_times_mean_free_path_along_worst_axis_1e-16_ohm_m2": 8.97, "spin_polarisation_of_current_percent": 46}, "structure": {"cell": {"a": 3.499, "c": 13.986}, "sites": [["Ni", "4c", 0, 0.5, 0], ["Ni", "4d", 0, 0.5, 0.25], ["Ni", "4e", 0, 0, 0.1255], ["Cu", "4e", 0, 0, 0.3751]], "relaxed_in": "r²SCAN", "starting_structure": "a calculated one from the Alexandria database"}, "ground_state": {"method": "r²SCAN", "program": "dft", "energy_above_hull_meV_per_atom": 50, "magnetic_order": "ferromagnetic"}, "notes_on_the_results": {"notes": ["The plasma frequency is 5.58 eV in the ab plane and 5.30 along c, with a root mean square of 5.49.", "The resistivity times λ is 8.14 × 10⁻¹⁶ Ω m² in the ab plane and 8.97 along c, with a harmonic mean of 8.40.", "The mean plasma frequency is 4.69 eV for the majority spin and 2.85 eV for the minority spin, which add in squares. In these sums the two spins have 0.15 and 0.72 states per eV and atom, with root-mean-square velocities of 7.81 and 2.15 × 10⁵ m/s. With one relaxation time, the current's spin polarisation is 46%, in favour of the majority spin.", "The remaining notes are on the crystal's structure and ground state.", "Another structure of this formula, one from Alexandria in space group R-3m, lies 24 meV per atom below the crystal."]}, "run_times": {"this_property": ["r²SCAN single point with band energies, 49 runs (8 atoms, 1,125 k-points, spin-polarised): from 14 s (bands at 108 k-points) to 33 s (bands at 464 k-points) on 16 vCPUs (AMD EPYC), summing to 18 min.", "BoltzTraP2, band interpolation and Boltzmann transport, 4 runs (8 atoms): from 39 s (20 bands, 212 irreducible k-points) to 71 s (20 bands, 1,470 irreducible k-points) on 4 vCPUs (AMD EPYC), summing to 3.3 min.", "BoltzTraP2, band interpolation and Boltzmann transport, 2 runs (8 atoms, 20 bands): 2.3 min (4,350 irreducible k-points) and 14 min (12,054 irreducible k-points) on 32 vCPUs.", "Together these used 14 vCPU-hours."]}}